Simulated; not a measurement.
{"formula": "Sn3As4", "space_group": "P-43m", "property": "second-order optical susceptibility", "method": {"name": "r²SCAN perturbation theory to third order, for the electrons at low frequency with the ions held, on the structure from r²SCAN+rVV10", "program": "The DFT code, with our own scripts for the figures over directions", "known_error": "In our tests on CdTe, ZnGeP₂, GaAs and ZnO, whose gaps in r²SCAN are under 1.5 eV, the largest entries were 1.2, 1.2, 1.35 and 3.2 times those measured with infrared light (ZnO's by Zu et al., arXiv:2304.14532), and a smaller entry was far rougher."}, "notes": ["The response has local fields but no excitons, and keeps r²SCAN's own gap, which is about 0.9 eV on its k-mesh, though a mesh can miss the band edges.", "d is half of χ⁽²⁾, in Voigt's notation with x, y and z along a, b and c. Symmetry, and Kleinman's at low frequency, gives the entries that aren't listed, and all change sign in the inverted crystal.", "A powder's d is Kurtz and Perry's root mean square over orientations, which ignores phase matching. The largest d is a size, without its sign.", "A direction in square brackets is a lattice vector's.", "The values leave out spin–orbit coupling."], "caution": "The crystal's structure or ground state is in some doubt; see the notes after the results.", "values": {"powder_d_pm_per_V": 237, "largest_d_with_pump_and_harmonic_polarised_alike_pm_per_V": 324, "light_polarised_for_that_d": "along [111]", "d_pm_per_V": {"d14": 281}, "refractive_index": 3.892, "miller_ratio_pm_per_V": 0.084}, "structure": {"cell": {"a": 5.777}, "sites": [["Sn", "3c", 0, 0.5, 0.5], ["As", "4e", 0.2141, 0.2141, 0.2141]], "relaxed_in": "r²SCAN+rVV10", "starting_structure": "a calculated one from the Materials Project"}, "ground_state": {"method": "r²SCAN+rVV10", "program": "dft", "energy_above_hull_meV_per_atom": 14, "magnetic_order": "none"}, "notes_on_the_results": {"notes": ["Miller's ratio is the powder's d over the cube of the mean linear susceptibility. The run bounds its own numerical error at 0.05 pm/V in an entry of d.", "The remaining notes are on the crystal's structure and ground state.", "At its size, the gap in r²SCAN+rVV10 is typically 20 to 40% too narrow, by our tests, and can be under half the real one."]}, "run_times": {"this_property": ["r²SCAN DFPT Raman tensors and χ⁽²⁾ with their ground state (7 atoms, 4×4×4 k-mesh, 9×9×9 k-mesh for the density and further k-points of its own for the field's response): 2.8 min on 16 vCPUs (Intel Xeon)."]}}